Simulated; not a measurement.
{"step": "CCHCHCHCHC* → CCHCHCCHC* + H*", "face": "Ru(0001)", "about": "Part of a network of reactions for the thermal atomic layer deposition of Ru on itself. The slab was cut from the crystal at rev-vdW-DF2's lattice (a = 2.711, c = 4.276 Å), and is 6.4 Å thick, with its lowest 50% of atoms held. In rev-vdW-DF2's tests of this slab with Cl, CO and an adatom, a finer k-mesh than the energies' moved an energy of adsorption by up to 0.01 eV (0.5%), a wider cell (where the site was the same) by 0.01 eV (0.6%), and more held layers by 0.07 eV (3.3%), where the percentages are of those energies' mean size.", "method": "Plane-wave PAW DFT in our DFT code. rev-vdW-DF2 made the structures and vibrations, from starts that learned potentials proposed, and r²SCAN+rVV10, optB88-vdW and RPBE are single points on those structures. optB88-vdW is close kin to rev-vdW-DF2, so their agreement shows little, and RPBE has no dispersion, so it binds large fragments too weakly. A star marks what is adsorbed. Each fragment is alone in its cell on a clean face, where a film that grows is crowded and rough. Energies are electronic, with no zero-point energy unless they say so. The slab is Ru64, with its lowest 32 atoms held, in a cell of 1.02 nm² by 22.5 Å, with a dipole correction. Its k-mesh is 2×2 shifted for structures and 3×3 shifted for energies, which are extrapolated from a Gaussian smearing of 0.2 eV. Each energy had a search for lower electronic states. rev-vdW-DF2's also tested for a magnet, and the other methods have spin only where it found one. Wavenumbers are with the slab held still, so by the reduced mass the stretch of a bond to one of its atoms is too low, by up to about half where that atom is much the lighter. Reactants and products are each at their lowest found, and apart, from runs that aren't among those timed here. Atoms count as bonded within 1.22 times the sum of their covalent radii plus 0.1 Å, and hollows of different stacking aren't told apart.", "search": "The learned potential PET-MAD began 18 scans and 40 guesses with the bonds half made, and refined the lowest, which it also tried at 24 other places. Another learned potential climbed from 32 copies of the lowest tops. DFT tried 3 of the lowest paths, and a lower one may exist. Moves between sites and conformers are taken to be faster than the step. One calculator jumped between all these structures, which is the likely cause of any warning on its trajectory's energy.", "known_errors": ["Against 15 barriers of small molecules on Ru, Rh, Ir and NiAl, derived from measurements (three are those of functionals that match molecular beams, one of them RPBE), the mean absolute error was 0.41 eV (46% of the mean size) in rev-vdW-DF2, 0.50 (55%) in r²SCAN+rVV10, 0.35 (39%) in optB88-vdW and 0.16 (18%) in RPBE. On average rev-vdW-DF2 put the 7 from the gas 0.56 eV (77%) too low, the 5 splittings on the surface 0.29 eV (31%) too low and the 3 recombinations 0.28 eV (22%) too high. In rev-vdW-DF2, 29 differences between them of over 0.2 eV (0.87 on average) were 58% off, and 86% had the right sign. So rev-vdW-DF2 missed our pass mark (0.2 eV and 25%, with differences under 50% off and 85% right in sign). RPBE met it. Trends between faces are barely tested. No measured case had a halogen, a precursor or a large ligand, or was on Mo or a silicide.", "A random 162 steps were searched again on PET-MAD alone, about three times as hard and from another seed. In rev-vdW-DF2 its top was over 0.1 eV lower (about 14% of a typical barrier) in 24, and that much higher in 11. Only 10 of the lower ones were converged saddles that lead to the products, and those were at most 0.5 eV lower.", "As a test of the program alone, VASP made r²SCAN+rVV10 single points on the same structures for 1099 steps of smaller fragments without spin. Its barriers differed from our DFT code's by a mean 0.004 eV (0.6% of their mean size), and by at most 0.03."], "outcome": "The top is a saddle that was converged on DFT's forces, with a negative curvature along its mode. DFT relaxations from its two sides gave the structures before and after it. Those could stop at 0.05 eV/Å, so either may be a shelf and no true minimum.", "top_above_the_reactants_eV": {"rev-vdW-DF2": 0.53, "r²SCAN+rVV10": 0.5, "optB88-vdW": 0.61, "RPBE": 0.64, "range": "0.14 eV, 25% of their mean size (0.11 eV without RPBE)"}, "reaction_energy_eV": {"rev-vdW-DF2": -0.29, "r²SCAN+rVV10": -0.29, "optB88-vdW": -0.17, "RPBE": -0.18, "range": "0.12 eV, 52% of their mean size (0.12 eV without RPBE)", "signs": "agree"}, "rates": {"about": "By transition-state theory, at kT/h over the highest in free energy of the top and the two sides, with no tunnelling, diffusion or count of equivalent paths. Where two fragments meet, a constant is per site, and is to be multiplied by both coverages. The adsorbate's atoms vibrate harmonically on a rigid slab, with imaginary modes and those under 50 cm⁻¹ raised to that, which understates the entropy of what is loosely bound.", "°C": [200, 300, 400], "forward": {"rev-vdW-DF2_zero_point_change_to_the_top_eV": -0.18, "rev-vdW-DF2_prefactor_over_the_top_at_300_°C_per_s": "9.4e+12", "log10_rate_constant_per_s": {"rev-vdW-DF2": [9.2, 9.9, 10.4], "r²SCAN+rVV10": [9.5, 10.2, 10.7], "optB88-vdW": [8.3, 9.2, 9.8], "RPBE": [8.0, 8.9, 9.6], "range": [1.5, 1.3, 1.1], "range_without_RPBE": [1.2, 1.0, 0.9]}}, "backward": {"rev-vdW-DF2_zero_point_change_to_the_top_eV": 0.01, "rev-vdW-DF2_prefactor_over_the_top_at_300_°C_per_s": "1.1e+13", "log10_rate_constant_per_s": {"rev-vdW-DF2": [4.1, 5.7, 6.9], "r²SCAN+rVV10": [4.4, 6.0, 7.1], "optB88-vdW": [4.5, 6.0, 7.1], "RPBE": [4.1, 5.7, 6.8], "range": [0.4, 0.3, 0.3], "range_without_RPBE": [0.4, 0.3, 0.2]}}}, "in_rev-vdW-DF2": {"apart": {"CCHCHCHCHC*": "C to 3 Ru (×2); C to 1 Ru (×4)", "CCHCHCCHC*": "C to 3 Ru (×2); C to 1 Ru (×3); C to 2 Ru", "H*": "H to 3 Ru"}, "along_the_path": {"before": {"eV_against_the_top_on_the_structures_mesh": -0.32, "parting_C6–H7_Å": 1.14, "bonded": "C to 3 Ru (×2); C to 1 Ru (×3); C to 2 Ru"}, "top": {"eV_against_the_top_on_the_structures_mesh": 0.0, "parting_C6–H7_Å": 1.56, "bonded": "C to 3 Ru (×2); C to 1 Ru (×3); C to 2 Ru; H to 1 Ru"}, "after": {"eV_against_the_top_on_the_structures_mesh": -0.59, "parting_C6–H7_Å": 2.95, "bonded": "C to 3 Ru (×2); C to 1 Ru (×3); C to 2 Ru; H to 3 Ru"}}, "at_the_top": {"bonds_to_the_slab_Å": {"C1–Ru(s)": [1.96, 2.02, 2.12], "C2–Ru(s)": [2.27], "C4–Ru(s)": [2.32], "C6–Ru(s)": [2.11, 2.27], "H7–Ru(s)": [1.68], "C8–Ru(s)": [2.2], "C10–Ru(s)": [1.98, 2.02, 2.12]}, "own_bonds_Å": {"C1–C2": 1.42, "C2–C4": 1.41, "C4–C6": 1.46, "C6–C8": 1.46, "C8–C10": 1.43}, "bader_charge_e": -1.29, "bader_charges_e": {"C1": -0.5, "C2": -0.05, "C4": -0.09, "C6": -0.21, "C8": -0.08, "C10": -0.5}, "work_function_eV": {"clean": 5.3, "with_it": 4.62}, "d_band_centre_of_the_bonded_atoms_when_clean_eV": -1.46, "largest_move_of_a_slab_atom_Å": 0.17, "wavenumbers_cm-1": "841i 197 225 285 326 370 432 449 459 473 501 510 549 601 712 802 824 909 998 1090 1152 1185 1239 1293 1376 1405 1772 3008 3013 3029", "structure_Å": "C1 0.00 0.00 1.25; C2 -0.23 0.98 2.26; H3 -1.13 0.90 2.87; C4 0.45 2.22 2.35; H5 -0.05 2.95 2.99; C6 1.69 2.71 1.75; H7 2.94 1.78 1.81; C8 1.96 4.10 2.10; H9 1.39 4.57 2.91; C10 2.81 4.87 1.25; Ru(s) -1.50 -0.66 0.06; Ru(s) 1.40 -0.66 0.06; Ru(s) -0.15 1.80 0.15; Ru(s) 2.68 1.76 0.15; Ru(s) 1.24 4.12 0.03; Ru(s) 2.64 6.51 0.09; Ru(s) 4.13 4.05 0.03"}}, "run_times": ["a search for a fragment's poses with the learned potential PET-MAD (74 atoms): 249 s on 16 vCPUs (AMD EPYC).", "a search for a step's saddles with the learned potential PET-MAD (74 atoms): 671 s on 16 vCPUs (AMD EPYC).", "rev-vdW-DF2 search for a saddle and its ends in our DFT code, with the learned potential PET-MAD choosing the steps, 2 runs (74 atoms): 302 to 351 s each on 16 vCPUs (AMD EPYC).", "rev-vdW-DF2 relaxation of a slab in our DFT code (64 atoms): 29 s on 16 vCPUs (AMD EPYC).", "rev-vdW-DF2 single point on a slab in our DFT code, with a search for lower electronic states, 3 runs (64 to 74 atoms): 16 to 310 s each on 16 vCPUs (AMD EPYC).", "r²SCAN+rVV10 single point on a slab in our DFT code, with a search for lower electronic states, 2 runs (64 to 74 atoms): 130 to 152 s each on 16 vCPUs (AMD EPYC).", "optB88-vdW single point on a slab in our DFT code, with a search for lower electronic states, 2 runs (64 to 74 atoms): 32 to 46 s each on 16 vCPUs (AMD EPYC).", "RPBE single point on a slab in our DFT code, with a search for lower electronic states, 2 runs (64 to 74 atoms): 24 to 27 s each on 16 vCPUs (AMD EPYC).", "searches for saddles and their ends with a learned potential, and not DFT (74 atoms): 14 s on one shared H100.", "rev-vdW-DF2 force constants of an adsorbate by finite differences in our DFT code, 2 runs (74 atoms): 346 to 352 s each on 16 vCPUs (AMD EPYC)."]}